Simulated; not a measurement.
{"formula": "BaMo0.25Zr0.75O3", "space_group": "Pm-3m", "property": "random alloy", "of": {"alloy": "BaMo1-xZrxO3", "x": 0.75}, "method": {"name": "r²SCAN+U (U = 2.7 eV on Mo) on a special quasirandom cell of 80 atoms, at 0 K and without the entropy of mixing; the gap is HSE06's without spin–orbit coupling, from that cell's highest filled level to its lowest empty one", "program": "Our DFT code, and icet 4.0 for the arrangement", "known_error": "In our one test on a magnet of a 4d or 5d metal HSE06's gap was about 2 eV wider than the measured one, and in 44 magnetic insulators of 3d metals it missed by 0.7 eV on average."}, "notes": ["The gap is that of one small arrangement, whose outermost levels may lie on a few atoms, so it can differ in a larger cell.", "In our tests two codes' mixing energies differed by up to 1.3 meV per atom, which here would be 0.03 eV in the interaction parameter.", "HSE06 can hold up the moments of an open d shell, and open a false gap in a compound that is really a metal, or make a real gap far too wide.", "r²SCAN+U can choose the wrong magnetic order for an end member, or give one to a crystal that really has none.", "The cell holds only 4 Mo atoms, so it is a rough stand-in for a random alloy.", "The distances are means over each shared site's 6 nearest atoms.", "In r²SCAN+U, our DFT code puts Mo₂O₃, of which our lists have no measured sample, 0.2 eV per Mo below a mixture of Mo and MoO₂, with the metal at its fitted energy. VASP, whose U acts on other orbitals, puts it 0.1 eV above. So the energy of a reaction in which trivalent Mo changes its valence is unsure by a few tenths of an eV per Mo, which can bear on the energy above the hull. The U also works against Mo–Mo bonds, and removes the pairs of MoO₂'s measured structure."], "structure": {"cell": {"a": 4.177}, "sites": [["Ba", "1a", 0, 0, 0], [{"Mo": 0.25, "Zr": 0.75}, "1b", 0.5, 0.5, 0.5], ["O", "3c", 0, 0.5, 0.5]], "relaxed_in": "r²SCAN+U", "starting_structure": "one between the relaxed BaMoO3 and BaZrO3, both begun in the structure of BaMoO3, which is a calculated one from the Materials Project"}, "values": {"band_gap_eV": 1.25, "mixing_energy_meV_per_atom": -1.5, "interaction_parameter_eV_per_shared_site": -0.04, "formation_energy_eV_per_atom": -3.42, "net_spin_moment_μB_per_atom": 0.0, "mean_sizes_of_spin_moments_in_atomic_spheres_μB": {"Mo": 1.08}, "density_g_per_cm3": 6.33, "volume_Å3_per_atom": 14.58, "volume_above_vegards_law_percent": 0.3, "mean_nearest_neighbour_distances_Å": {"Mo–O": 2.06, "Zr–O": 2.1}}, "ground_state": {"method": "r²SCAN+U", "program": "our DFT code", "energy_above_hull_meV_per_atom": 3}, "notes_on_the_results": {"notes": ["By a learned potential, BaMoO3 would distort in this structure and gain 3 meV per atom. Its energy and volume leave that out, while the alloy's cell was free to distort, so the mixing energy may be too low, and the departure from Vegard's law may be the distortion's.", "Among measured and predicted phases the hull is of BaZrO3 (Pm-3m) and BaMoO3 (P4/mmm), and lies 4 meV per atom below the end members in this structure, from which the mixing energy is taken.", "The cell's spins were started in the antiferromagnetic order that was found for BaMoO3, with its ions' orbitals filled as in the end members. No other start was tried, so a lower state may exist, and a real alloy's spins may be disordered. The mixing energy is taken from each end member's own lowest state, which for BaZrO3 has no moments.", "The structure is the supercell's average, in BaMoO3's symmetry, and the atoms lie up to 0.18 Å from its sites. A learned potential took the relaxation's first steps, and DFT finished it.", "The formation energy is relative to bcc Ba, ω-Zr (not its usual form), Mo's fitted energy and O₂'s fitted energy."]}, "run_times": {"this_property": ["Our DFT code, r²SCAN+U single point, 35 runs: from 4 s (5 atoms, 128 k-points, spin-polarised) to 21 s (10 atoms, 648 k-points, spin-polarised) on 4 vCPUs (AMD EPYC), summing to 4.9 min.", "Our DFT code, r²SCAN+U single point, 2 runs (20 atoms, 128 k-points, spin-polarised, light settings): 9 to 18 s each on 16 vCPUs (AMD EPYC).", "Our DFT code, r²SCAN+U search for the lowest filling of the orbitals, 4 runs (spin-polarised, light settings): from 3 s to 82 s (both of those: 10 atoms, 16 k-points) on 4 vCPUs (AMD EPYC), summing to 2.4 min.", "Our DFT code, r²SCAN+U relaxation, 2 runs (5 atoms, spin-polarised): 11 s (9×9×9 k-mesh, 5 steps) and 18 s (588 k-points, 7 steps) on 4 vCPUs (AMD EPYC).", "Our DFT code, r²SCAN+U relaxation, 5 runs (10 atoms, spin-polarised): from 11 s (300 k-points, 9 steps) to 19 s (648 k-points, 4 steps) on 16 vCPUs (AMD EPYC), summing to 74 s.", "Our DFT code, r²SCAN+U single point, 5 runs (10 atoms, spin-polarised, light settings): from 6 s (6×6×6 k-mesh) to 33 s (128 k-points) on 4 vCPUs (AMD EPYC), summing to 79 s.", "Our DFT code, r²SCAN+U single point (80 atoms, 108 k-points, spin-polarised): 38 min on 32 vCPUs (Intel Xeon).", "Our DFT code, r²SCAN+U relaxation (10 atoms, 300 k-points, spin-polarised, 7 steps): 52 s on 16 vCPUs (AMD EPYC).", "Our DFT code, r²SCAN+U single point with band energies (10 atoms, 648 k-points, bands at 165 k-points, spin-polarised): 13 s on 16 vCPUs (AMD EPYC).", "The learned potential PET-MAD, first guess at the structure, which DFT may not use (10 atoms): 11 s on 4 vCPUs (AMD EPYC).", "Our DFT code, r²SCAN single point, 3 runs: from 4 s (5 atoms, 500 k-points) to 6 s (10 atoms, 250 k-points) on 4 vCPUs (AMD EPYC), summing to 15 s.", "Our DFT code, r²SCAN relaxation (10 atoms, 72 k-points, 5 steps): 11 s on 4 vCPUs (Intel Xeon).", "Our DFT code, r²SCAN single point with band energies, 2 runs (5 atoms, 500 k-points): 4 s (bands at 4 k-points) and 5 s (bands at 49 k-points) on 4 vCPUs (AMD EPYC).", "The learned potential PET-OMat, relaxations of the shaken end members, with the choice of their supercell (80 atoms): 34 s on 4 vCPUs (AMD EPYC).", "icet and the learned potential PET-OMat, search for a special quasirandom structure, and its relaxation to start DFT from (80 atoms): 31 s on 4 vCPUs (AMD EPYC).", "Our DFT code, r²SCAN+U relaxation, unconverged, 2 runs (80 atoms, 60 k-points, spin-polarised): 19 min (6 steps) and 20 min (7 steps) on 16 vCPUs (AMD EPYC).", "Our DFT code, r²SCAN+U relaxation (80 atoms, 60 k-points, spin-polarised, 8 steps): 12 min on 16 vCPUs (AMD EPYC).", "Our DFT code, r²SCAN+U single point with band energies, 2 runs (80 atoms, 108 k-points, spin-polarised): 54 min (bands at 50 k-points) and 85 min (bands at 62 k-points) on 32 vCPUs (Intel Xeon).", "Our DFT code, HSE06 single point with band energies, 2 runs (80 atoms, 4 k-points, bands at 3 k-points, spin-polarised): 3.8 to 4.9 min each on 32 vCPUs (Intel Xeon).", "Our DFT code, PBEsol+U single point, 2 runs (80 atoms, 4 k-points, spin-polarised): 45 to 53 s each on 16 vCPUs (Intel Xeon).", "Our DFT code, PBEsol+U search for the lowest filling of the orbitals (80 atoms, 4 k-points, spin-polarised, light settings): 13 min on 16 vCPUs (Intel Xeon).", "Together these used 117 vCPU-hours.", "Its runs, timed or not, include those on its pure end members."]}}